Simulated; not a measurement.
{"formula": "Ba3MoO6", "space_group": "R-3", "property": "refractive index and optical absorption", "method": {"name": "r²SCAN by independent particles, moved to HSE06's gap, without excitons, local fields, phonons or spin–orbit coupling", "program": "dft", "known_error": "In our tests on 54 crystals with direct gaps over 1.2 eV, it missed the refractive index measured below the gap by 3% on average, while Abbe numbers were about a quarter too high, and absorption near the edge was often only half the measured."}, "notes": ["The onsets share the error of HSE06's gap. In our tests on 25 oxides of early transition metals to which it gave 2 to 4 eV, HSE06 missed the measured gap, mostly an edge of absorption, by 0.4 eV on average, and was usually too wide.", "Coordinates of k are in the reciprocal axes of the conventional cell.", "The remaining notes are on the crystal's structure and ground state.", "The gap in r²SCAN is typically 20 to 30% too narrow, by our tests."], "structure": {"cell": {"a": 10.305, "c": 11.999}, "sites": [["Ba", "18f", 0.0401, 0.2692, 0.2064], ["Mo", "3a", 0, 0, 0], ["Mo", "3b", 0, 0, 0.5], ["O", "18f", 0.0249, 0.1635, 0.9059], ["O", "18f", 0.0225, 0.1674, 0.4104]], "relaxed_in": "r²SCAN", "starting_structure": "a calculated one from the Alexandria database"}, "values": {"refractive_index_at_long_wavelengths": 2.05, "electronic_permittivity": 4.21, "refractive_index_at_589_nm": 2.13, "refractive_index_at_589_nm_by_polarisation": {"across c": 2.14, "along c": 2.11}, "birefringence_at_long_wavelengths": 0.026, "birefringence_at_589_nm": 0.028, "abbe_number": 18, "onset_of_direct_absorption_at_1_per_μm_eV": 3.96, "onset_above_band_gap_eV": 0.19, "onset_of_direct_absorption_at_10_per_μm_eV": 4.24, "direct_absorption_at_589_nm_per_μm": 0, "efficiency_of_an_ideal_solar_cell_0.5_μm_thick_by_direct_absorption_percent": 0.1}, "ground_state": {"method": "r²SCAN", "program": "dft", "energy_above_hull_meV_per_atom": 60, "magnetic_order": "none"}, "notes_on_the_results": {"notes": ["Every transition is moved up by 0.99 eV, which makes the least direct gap 3.78 eV, as in HSE06. That is also its band gap, to within 0.02 eV.", "The transition across r²SCAN's least direct gap, at the zone-boundary point k = (0.5, 0.5, 0), is forbidden or nearly so: its Kane energy 2|p|²/m is under 0.01 eV. The first transition at that point whose mean Kane energy is 1 eV or more lies 0.95 eV higher.", "The polarisations' onsets lie close together: their spread, from where one reaches 1 per μm to where all do, is 0.03 eV.", "Up to 11 eV, the mean ε₂, smoothed, has peaks of 7.7 at 4.9 eV, 2.8 at 6.1 eV and 4.6 at 9.8 eV.", "The remaining notes are on the crystal's structure and ground state.", "Another structure of this formula, one from Alexandria in space group P2_1/c, lies 37 meV per atom below the crystal."]}, "run_times": {"this_property": ["HSE06 single point with band energies (20 atoms, 32 k-points, bands at 1 k-point): 36 s on 16 vCPUs (AMD EPYC).", "r²SCAN single point with independent-particle optics, 2 runs (20 atoms, 54 k-points): 27 s (1 k-point for the optics, 75 empty bands) and 14 min (113 empty bands) on 4 vCPUs (AMD EPYC).", "Together these used 68 vCPU-minutes."]}}